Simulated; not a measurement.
{"formula": "CaSn2Se3", "space_group": "Immm", "property": "band gap under pressure", "method": {"name": "r²SCAN+rVV10, from cells of slightly less and more volume with the shape and atoms relaxed, at 0 K", "program": "dft", "known_error": "In our tests of r²SCAN on nine mostly stiff crystals without moments, the gap's dE/d ln V was on average 1.0 eV from the measured one and its dE/dP 7 meV per GPa, though a soft crystal's error per GPa can be many times that."}, "notes": ["The slopes leave out spin–orbit coupling, which can change them."], "caution": "The crystal's structure or ground state is in some doubt; see the notes after the results.", "structure": {"cell": {"a": 4.226, "b": 5.968, "c": 12.741}, "sites": [["Ca", "2a", 0, 0, 0], ["Sn", "4i", 0, 0, 0.3342], ["Se", "2d", 0.5, 0, 0.5], ["Se", "4j", 0.5, 0, 0.1629]], "relaxed_in": "r²SCAN+rVV10", "starting_structure": "a calculated one from the Alexandria database"}, "values": {"gap_slope_with_pressure_meV_per_GPa": -52.8, "gap_slope_with_log_volume_eV": 2.9, "least_direct_gap_slope_with_log_volume_eV": 2.59, "hydrostatic_bulk_modulus_GPa": 55.0}, "ground_state": {"method": "r²SCAN+rVV10", "program": "dft", "energy_above_hull_meV_per_atom": 54, "band_gap_eV": 0.58, "band_gap_with_spin_orbit_eV": 0.53, "magnetic_order": "none"}, "notes_on_the_results": {"notes": ["With 2% less and more volume (steps of 0.02 in ln V), and the shape and atoms relaxed, the pressure changes by +1.15 and −1.05 GPa, which is a bulk modulus of 55.0 GPa. Each 1% of volume changes a by 0.35%, b by 0.33% and c by 0.32%.", "The r²SCAN+rVV10 gap changes by −59 meV when squeezed and by +57 meV when stretched, so dE/d ln V is 2.90 eV and dE/dP is −52.8 meV per GPa.", "The least direct gap changes by −53 meV when squeezed and by +51 meV when stretched, so its dE/d ln V is 2.59 eV and its dE/dP is −47.1 meV per GPa.", "The remaining notes are on the crystal's structure and ground state.", "At its size, the gap in r²SCAN+rVV10 is typically 20 to 40% too narrow, by our tests, and can be under half the real one."]}, "run_times": {"this_property": ["r²SCAN+rVV10 relaxation in a fixed cell, 6 runs (6 atoms, 243 k-points): from 6 s (1 step) to 8 s (2 steps) on 16 vCPUs (AMD EPYC), summing to 42 s.", "r²SCAN+rVV10 single point with band energies, 3 runs (6 atoms, bands at 62 k-points): from 7 s (72 k-points) to 8 s (144 k-points) on 4 vCPUs (AMD EPYC), summing to 23 s.", "Together these used 13 vCPU-minutes."]}}